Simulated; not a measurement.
{"material": "AlN with Zn on 25% of the cation sites and Mo on 8.33% of the cation sites, stress-free", "wanted": "its permittivity, stiffness and piezoelectric constants", "series": ["AlN with 3n Zn on cation sites and n Mo on cation sites, in a cell of 48 formula units, stress-free: the number n changes"], "method": "Plane-wave PAW DFT in our DFT code, at 0 K, in a neutral periodic cell of 48 formula units, Al32Zn12Mo4N48, with a smooth cutoff centred at 570 eV (510 in HSE06). Structures were searched with the learned potential PET-MAD, and relaxed on the forces of r²SCAN+rVV10. The cations are in one fixed quasi-random arrangement. The cell's a and c are relaxed, and it keeps its hexagonal shape. Values in r²SCAN, PBEsol, LDA and HSE06 are each relaxed again in that functional, on its own lattice. Gaps are between the last filled and the first empty level on four k-points that include Γ, after a search for lower electronic states. Optical permittivities and Born charges are by perturbation theory, on k-points that our DFT code refines. The ions' harmonic response, the stiffness and the Berry phases are by finite differences on the k-point (¼, ¼, ¼), and in HSE06 on those four points.", "definitions": "Permittivities are relative and at fixed strain, stiffnesses are at fixed field, and piezoelectric constants are the proper ones. All are those of one domain, with no part from moving walls, hopping defects or a change of phase. Axis 3 is c, from a cation to the anion that it bonds along c, and the tensors are averaged about it. d33f = e33/C33 and e31f = e31 − e33·C13/C33 are a clamped film's, kt² = e33²/(e33² + ε₀·ε33·C33), and the sound speed is the longitudinal one at open circuit. The effective polar frequency is that at which one vibration with all the Born charges' strength would give the ions' part of the permittivity. The shifts are means along axis 3, for a field or a strain along it, and linearity is tested only there. Coordinations are Hoppe's effective ones.", "known_errors": ["Mean errors of r²SCAN+rVV10 against measurements at room temperature, with marks that were set beforehand: undoped wurtzites' stiffness, 5% on 15 values (mark 10%); undoped wurtzites' piezoelectric constants, 17% on 6 values (mark 20%); undoped wurtzites' static permittivity, 8% on 5 values (mark 15%); AlScN's stiffness, 5% on 14 values (mark 10%) and 8% on 6 changes with doping (mark 50%); AlScN's piezoelectric constants e, 10% on 11 values (mark 20%) and 22% on 2 changes with doping (mark 50%); AlScN's piezoelectric constants d, 13% on 7 values (mark 30%); d33 in wurtzite alloys other than AlScN, 57% on 4 values (mark 30%), which misses; their gain in d33, 37% on 6 changes with doping (mark 50%); AlN alloys' coupling, 36% on 7 values (mark 30%) and 65% on 2 changes with doping (mark 50%), which misses; AlN alloys' sound speed, 6% on 5 values (mark 7%) and 20% on 3 changes with doping (mark 50%); AlN alloys' static permittivity, 19% on 8 values (mark 20%); wurtzites' optical permittivity, 12% on 11 values (mark 10%) and 37% on 5 changes with doping (mark 50%), which misses.", "For AlN and its alloys alone, the sizes were off by these amounts: static permittivity −35 to +15% (9 values); constants e −13 to +24% (14 values); constants d −22 to +28% (9 values); coupling −4 to +94% (7 values); stiffness −16 to +14% (19 values); optical permittivity −6 to −3% (3 values).", "Most alloys' measured values are films' or resonators', and laboratories differ by up to about half, so that error may not all be the method's. Strained films, GaN's piezoelectric constants and hosts other than AlN, GaN and ZnO weren't checked against measurements.", "Against denser k-meshes, in three alloys, the semilocal permittivities, stiffnesses and e33 moved by 0.2% at most, and the shears' e by under 2%.", "In 8 polar cells VASP, along our DFT code's patterns of shifts, differed on average by 12.6% in the ions' part of ε33, 1.2% in e33 and 0.3% in C33.", "In 12 nitride alloys, the standard deviation between two or three quasi-random arrangements was 0 to 8% in e33, 1 to 12% in d33f and 0 to 5% in ε33."], "phases": {"wurtzite": {"static_permittivity_33": {"HSE06": 12.21}, "static_permittivity_11": {"HSE06": 10.51}, "optical_permittivity_33": {"HSE06": 5.42}, "optical_permittivity_11": {"HSE06": 5.2}, "e33_C_per_m2": {"HSE06": 1.25}, "e31_C_per_m2": {"HSE06": -0.35}, "e15_C_per_m2": {"HSE06": -0.22}, "d33_pm_per_V": {"HSE06": 5.5}, "d31_pm_per_V": {"HSE06": -2.1}, "d15_pm_per_V": {"HSE06": -2.6}, "d33f_pm_per_V": {"HSE06": 4.13}, "e31f_C_per_m2": {"HSE06": -0.76}, "thickness_coupling_kt2_percent": {"HSE06": 4.5}, "C33_GPa": {"HSE06": 302}, "C11_GPa": {"HSE06": 306}, "C12_GPa": {"HSE06": 119}, "C13_GPa": {"HSE06": 101}, "C44_GPa": {"HSE06": 88}, "sound_speed_along_c_km_per_s": {"HSE06": 8.67}, "gap_eV": {"r²SCAN+rVV10": 0.05, "r²SCAN": 0.06, "PBEsol": 0.02, "LDA": 0.01, "HSE06": 0.97}, "lattice_constants_A": {"r²SCAN+rVV10": [3.169, 5.074], "r²SCAN": [3.175, 5.084], "PBEsol": [3.173, 5.08], "LDA": [3.145, 5.036], "HSE06": [3.178, 5.078]}, "no_value": {"r²SCAN+rVV10": "Its gap is under 0.3 eV, so no response was calculated.", "r²SCAN": "Its gap is under 0.3 eV, so no response was calculated.", "PBEsol": "Its gap is under 0.3 eV, so no response was calculated.", "LDA": "Its gap is under 0.3 eV, so no response was calculated."}, "what_explains_them_in_r²SCAN+rVV10": {"c_over_a": 1.601, "mean_u": 0.3791, "least_and_most_buckling_of_a_column_A": [0.46, 0.71], "volume_per_cation_site_A3": 22.07, "density_g_per_cm3": 4.238, "by_element": {"Al": {"coordination": 3.9, "bond_A": 1.886, "bader_charge_e": 2.5}, "Mo": {"coordination": 3.8, "bond_A": 1.867, "bader_charge_e": 2.24}, "Zn": {"coordination": 3.7, "bond_A": 2.006, "bader_charge_e": 1.11}, "N": {"coordination": 3.7, "bond_A": 1.908, "bader_charge_e": -2.13}}, "largest_shear_stress_that_the_held_shape_leaves_GPa": 0.3}}}, "changes": {"from": "AlN, stress-free", "the wurtzite phase's static permittivity along c": {"HSE06": 3.06, "methods_agree_on_the_sign": "only one method"}, "the wurtzite phase's e33, in C/m²": {"HSE06": -0.28, "methods_agree_on_the_sign": "only one method"}, "the wurtzite phase's d33 with its plane clamped, in pm/V": {"HSE06": 0.11, "methods_agree_on_the_sign": "only one method"}, "the wurtzite phase's thickness coupling kt², in %": {"HSE06": -2.6, "methods_agree_on_the_sign": "only one method"}, "the wurtzite phase's C33, in GPa": {"HSE06": -79, "methods_agree_on_the_sign": "only one method"}}, "r²SCAN+rVV10_structure_of_the_wurtzite_phase": {"cell_A": [[9.508, 0.0, 0.0], [0.0, 10.979, 0.0], [0.0, 0.0, 10.148]], "fractional_positions": {"Al": "0.0057 0.0036 0.0034; 0.1594 0.2507 0.9964; 0.9926 0.1617 0.2516; 0.9991 0.0007 0.4988; 0.1624 0.2455 0.4945; 0.9920 0.1624 0.7521; 0.1582 0.4195 0.7562; 0.0014 0.6789 0.2576; 0.1643 0.9173 0.2547; 0.9923 0.5041 0.5013; 0.0008 0.6702 0.7496; 0.1540 0.9115 0.7525; 0.3366 0.1629 0.2579; 0.5077 0.4145 0.2530; 0.5052 0.2494 0.4841; 0.3248 0.5043 0.9976; 0.5021 0.7366 0.0034; 0.4954 0.9125 0.2547; 0.5043 0.7493 0.5008; 0.5082 0.9133 0.7414; 0.8361 0.2535 0.0027; 0.6698 0.1702 0.2524; 0.6699 0.9975 0.4964; 0.8337 0.2512 0.4991; 0.6789 0.1605 0.7448; 0.8379 0.4149 0.7495; 0.6742 0.5049 0.0005; 0.8429 0.9120 0.2540; 0.6704 0.5035 0.4916; 0.8333 0.7482 0.4966; 0.6689 0.6759 0.7490; 0.8359 0.9137 0.7392", "Mo": "0.1648 0.4155 0.2496; 0.3306 0.1647 0.7420; 0.5025 0.4164 0.7486; 0.6678 0.9975 0.9981", "Zn": "0.9944 0.5025 0.9912; 0.1613 0.7488 0.0040; 0.1665 0.7525 0.4987; 0.3252 0.9839 0.0124; 0.5014 0.2495 0.0109; 0.3338 0.9934 0.4856; 0.3341 0.6865 0.2560; 0.3451 0.5080 0.4910; 0.3306 0.6866 0.7565; 0.8236 0.4155 0.2548; 0.8350 0.7349 0.0095; 0.6648 0.6689 0.2534", "N": "0.9987 0.0030 0.1884; 0.1640 0.2448 0.1882; 0.9968 0.1688 0.4396; 0.1559 0.4115 0.4350; 0.9961 0.0035 0.6885; 0.1597 0.2477 0.6878; 0.9976 0.1695 0.9389; 0.1748 0.4084 0.9380; 0.0158 0.5036 0.1979; 0.1570 0.7589 0.1989; 0.9885 0.6596 0.4397; 0.1547 0.9280 0.4360; 0.0009 0.4975 0.6893; 0.1561 0.7560 0.6949; 0.9977 0.6651 0.9282; 0.1566 0.9273 0.9317; 0.3347 0.0030 0.2041; 0.4996 0.2462 0.2035; 0.3330 0.1803 0.4449; 0.5152 0.4109 0.4394; 0.3344 0.0022 0.7031; 0.5092 0.2425 0.6881; 0.3247 0.1729 0.9198; 0.4974 0.4219 0.9297; 0.3320 0.4805 0.1866; 0.5038 0.7638 0.1796; 0.3440 0.6733 0.4476; 0.5142 0.9141 0.4383; 0.3370 0.4772 0.6961; 0.5106 0.7569 0.6874; 0.3413 0.6604 0.9483; 0.5137 0.9145 0.9317; 0.6692 0.0019 0.1851; 0.8334 0.2398 0.1860; 0.6705 0.1639 0.4402; 0.8330 0.4146 0.4552; 0.6694 0.0008 0.6875; 0.8340 0.2491 0.6895; 0.6718 0.1612 0.9342; 0.8193 0.4076 0.9326; 0.6561 0.4944 0.1796; 0.8410 0.7556 0.1999; 0.6683 0.6658 0.4551; 0.8345 0.9190 0.4412; 0.6652 0.5009 0.6902; 0.8342 0.7518 0.6876; 0.6594 0.6607 0.9313; 0.8311 0.9331 0.9332"}}, "run_times": ["one phase's search with PET-MAD, and its r²SCAN+rVV10 relaxations in our DFT code, 2 runs (96 atoms): 175 to 234 s each on 8 vCPUs (AMD EPYC, AMD EPYC 9755).", "r²SCAN+rVV10 relaxations and responses to fields and strains, for 1 phase, in our DFT code (96 atoms): 92 s on 16 vCPUs (AMD EPYC).", "the phases relaxed again in r²SCAN, in our DFT code, with steps from PET-MAD (96 atoms): 92 s on 8 vCPUs (Intel Xeon).", "r²SCAN relaxations and responses to fields and strains, for 1 phase, in our DFT code (96 atoms): 86 s on 16 vCPUs (AMD EPYC).", "the phases relaxed again in PBEsol, in our DFT code, with steps from PET-MAD (96 atoms): 54 s on 8 vCPUs (Intel Xeon).", "PBEsol relaxations and responses to fields and strains, for 1 phase, in our DFT code (96 atoms): 31 s on 16 vCPUs (Intel Xeon Platinum 8375C).", "the phases relaxed again in LDA, in our DFT code, with steps from PET-MAD (96 atoms): 65 s on 8 vCPUs (Intel Xeon).", "LDA relaxations and responses to fields and strains, for 1 phase, in our DFT code (96 atoms): 22 s on 16 vCPUs (AMD EPYC).", "HSE06 relaxations and responses to fields and strains, for 1 phase, in our DFT code (96 atoms): 4,854 s on 16 vCPUs (AMD EPYC)."]}